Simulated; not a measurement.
{"formula": "Cs2CuNbS4", "space_group": "Fddd", "property": "relaxed structure and formation energy", "method": {"name": "r²SCAN+rVV10", "program": "dft"}, "notes": ["A learned potential took the relaxation's first steps, and DFT finished it. No distortion of lower symmetry was looked for, except any that an order of spins or orbitals brings, so the crystal may be unstable against one.", "The hull is built from a list of measured and predicted phases of these elements, in the same method. Most of those were relaxed by a learned potential and then loosely by DFT, which in a few left the potential's cell as it was.", "In our tests the cohesive energies of 22 transition metals missed by 0.4 eV per atom on average, and a compound carries its elements' errors in proportion.", "The formation energy is relative to bcc Cs, fcc Cu, bcc Nb and orthorhombic S₈.", "r²SCAN+rVV10 puts Cu's and Ag's filled d levels too high, so such a compound's gap is typically 0.6 to 1.1 eV too narrow, and can close."], "values": {"formation_energy_eV_per_atom": -1.297, "energy_above_hull_meV_per_atom": 0, "cohesive_energy_eV_per_atom": 4.39, "band_gap_eV": 2.17, "gap_is_direct": false, "least_direct_gap_eV": 2.53, "density_g_per_cm3": 3.8, "volume_Å3_per_atom": 30.07, "magnetic_order": "none", "dimensions_of_bonding": 3, "is_polar": false, "nearest_neighbours_Å": {"Nb–S": 2.29, "Cu–S": 2.32, "Cs–S": 3.57}, "neighbours": {"Cs": "8 S (2 at 3.57, 4 at 3.61 and 2 at 3.78 Å)", "Cu": "4 S at 2.32 Å and 2 Nb at 2.79 Å [CuS₄ tetrahedron, angles 104 to 112°]", "Nb": "4 S at 2.29 Å and 2 Cu at 2.79 Å [NbS₄ tetrahedron]", "S": "1 Nb at 2.29 Å, 1 Cu at 2.32 Å (Nb–S–Cu 75°) and 4 Cs (1 at 3.57, 2 at 3.61 and 1 at 3.78 Å)"}, "lowest_mixture_of_other_formulas": [{"formula": "Cs3NbS4", "space_group": "Pnma", "share_of_atoms": 0.5, "formation_energy_eV_per_atom": -1.522, "structure_is_from": "Alexandria"}, {"formula": "CsCu2NbS4", "space_group": "Ama2", "share_of_atoms": 0.5, "formation_energy_eV_per_atom": -1.027, "structure_is_from": "our own calculations"}], "energy_above_that_mixture_meV_per_atom": -22}, "structure": {"origin_choice": 2, "cell": {"a": 5.589, "b": 13.998, "c": 24.602}, "sites": [["Cs", "16g", 0.125, 0.125, 0.4475], ["Cu", "8a", 0.125, 0.125, 0.125], ["Nb", "8b", 0.125, 0.125, 0.625], ["S", "32h", 0.1205, 0.2819, 0.9274]], "relaxed_in": "r²SCAN+rVV10", "before_relaxation": {"source": "a calculated one, made by putting other elements into a structure from the Materials Project or the Crystallography Open Database and relaxing it with the learned potential PET-OMat", "space_group": "Fddd", "origin_choice": 2, "cell": {"a": 5.636, "b": 14.48, "c": 25.324}, "sites": [["Cs", "16g", 0.125, 0.125, 0.4482], ["Cu", "8a", 0.125, 0.125, 0.125], ["Nb", "8b", 0.125, 0.125, 0.625], ["S", "32h", 0.1196, 0.284, 0.9264]]}}, "notes_on_the_results": {"notes": ["Through its 4 S, Cu shares edges with 2 Nb. Through its 4 S, Nb shares edges with 2 Cu. That count leaves out Cs.", "Another structure of this formula, one from Alexandria in space group Fddd too, lies 2 meV per atom above the crystal, which counts as a tie, and has nearly the same volume.", "No moments survive from a start with parallel spins.", "The band gap is indirect, from a point near k = (0.56, 0, 0.11) to Γ. The least direct gap lies at Γ. Here k is in the reciprocal axes of the conventional cell."], "on_the_method": {"known_error": "On compounds with a large volume per atom in our tests, it missed measured formation enthalpies by 0.06 eV per atom and volumes by 1.7% on average. Its competing phases and elements may have used any of our builds. Put on one zero, their energies agreed within 0.13 meV per atom in nine of ten, but about one magnetic run in fifty ended in another state."}}, "run_times": {"relaxation_and_ground_state": ["The learned potential PET-MAD, first guess at the structure, which DFT may not use (16 atoms): 36 s on 4 vCPUs (Intel Xeon).", "r²SCAN+rVV10 single point, 2 runs (16 atoms): 10 s (20 k-points, spin-polarised) and 11 s (80 k-points) on 16 vCPUs.", "r²SCAN+rVV10 relaxation (16 atoms, 20 k-points, 5 steps): 12 s on 4 vCPUs (AMD EPYC 9R45).", "r²SCAN+rVV10 single point with band energies (16 atoms, 20 k-points, bands at 64 k-points): 15 s on 16 vCPUs (AMD EPYC).", "r²SCAN+rVV10 single point with band energies (16 atoms, 20 k-points, bands at 19 k-points): 19 s on 4 vCPUs (Intel Xeon).", "Together these used 14 vCPU-minutes."]}}